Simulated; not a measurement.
{"formula": "LiBaNb2O6F", "space_group": "I-4m2", "property": "relaxed structure and formation energy", "method": {"name": "r²SCAN", "program": "dft", "known_error": "On oxides and halides in our tests, it missed measured formation enthalpies by 0.07 eV per atom and volumes by 1% on average. Its competing phases and elements may have used any of our builds. Put on one zero, their energies agreed within 0.13 meV per atom in nine of ten, but about one magnetic run in fifty ended in another state."}, "notes": ["A learned potential took the relaxation's first steps, and DFT finished it. No distortion of lower symmetry was looked for, except any that an order of spins or orbitals brings, so the crystal may be unstable against one.", "The hull is built from a list of measured and predicted phases of these elements, in the same method. Most of those were relaxed by a learned potential and then loosely by DFT, which in a few left the potential's cell as it was.", "In our tests the cohesive energies of 22 transition metals missed by 0.4 eV per atom on average, and a compound carries its elements' errors in proportion.", "A label such as O1 counts that element's sites, in the structure's order.", "The formation energy is relative to bcc Li, bcc Ba, bcc Nb, O₂ molecules and F₂ molecules.", "Our list of phases has no other structure of this formula, so none was compared.", "The gap in r²SCAN is typically 20 to 30% too narrow, by our tests."], "values": {"formation_energy_eV_per_atom": -3.084, "energy_above_hull_meV_per_atom": 46, "cohesive_energy_eV_per_atom": 6.21, "band_gap_eV": 2.35, "gap_is_direct": false, "least_direct_gap_eV": 3.14, "density_g_per_cm3": 4.78, "volume_Å3_per_atom": 14.07, "magnetic_order": "none", "dimensions_of_bonding": 3, "is_polar": false, "nearest_neighbours_Å": {"Nb–O": 1.76, "Li–O": 2.11, "Nb–F": 2.58, "Ba–F": 2.73}, "neighbours": {"Li": "4 O at 2.11 Å [LiO₄, with angles of 100 and 132°]", "Ba": "4 F at 2.73 Å and 8 O (4 at 2.82 and 4 at 2.85 Å) [BaF₄O₈ cuboctahedron]", "Nb": "5 O (1 at 1.76, 2 at 1.99 and 2 at 2.00 Å) and 1 F at 2.58 Å [NbO₅ square pyramid]", "O1 and O2": "2 Nb at 1.99 to 2.00 Å (150 to 152° apart) and 2 Ba at 2.82 to 2.85 Å", "O3": "1 Nb at 1.76 Å and 2 Li at 2.11 Å", "F": "2 Nb at 2.58 Å and 4 Ba at 2.73 Å"}, "shortest_distances_of_other_pairs_Å": {"Li–Nb": 3.26, "Ba–Nb": 3.75, "Li–Li": 3.85, "Ba–Ba": 3.85, "Nb–Nb": 3.85}, "lowest_mixture_of_other_formulas": [{"formula": "BaNb2O6", "space_group": "P2_1/c", "share_of_atoms": 0.818, "formation_energy_eV_per_atom": -3.121, "structure_is_from": "the Materials Project"}, {"formula": "LiF", "space_group": "Fm-3m", "share_of_atoms": 0.182, "formation_energy_eV_per_atom": -3.171, "structure_is_from": "the Materials Project"}], "energy_above_that_mixture_meV_per_atom": 46}, "structure": {"cell": {"a": 3.854, "c": 20.841}, "sites": [["Li", "2a", 0, 0, 0], ["Ba", "2c", 0, 0.5, 0.25], ["Nb", "4f", 0, 0.5, 0.6261], ["O", "4e", 0, 0, 0.149], ["O", "4e", 0, 0, 0.3489], ["O", "4f", 0, 0.5, 0.5415], ["F", "2d", 0, 0.5, 0.75]], "relaxed_in": "r²SCAN", "before_relaxation": {"source": "a calculated one from the Alexandria database", "space_group": "I-4m2", "cell": {"a": 3.902, "c": 21.32}, "sites": [["Li", "2a", 0, 0, 0], ["Ba", "2c", 0, 0.5, 0.25], ["Nb", "4f", 0, 0.5, 0.6262], ["O", "4e", 0, 0, 0.1492], ["O", "4e", 0, 0, 0.3488], ["O", "4f", 0, 0.5, 0.5419], ["F", "2d", 0, 0.5, 0.75]]}}, "notes_on_the_results": {"notes": ["Through its 4 O, Li shares corners with 4 Li (Li–O–Li 132°) and 4 Nb. Through its 8 O and 4 F, Ba shares faces with 4 Ba and 8 Nb, and corners with 4 Ba. Through its 5 O and 1 F, Nb shares faces with 4 Ba, and corners with 2 Li and 5 Nb (Nb–O/F–Nb 150 to 180°).", "No moments survive from a start with parallel spins.", "The band gap is indirect, from the zone-boundary point k = (0.5, 0.5, 0.5) to Γ. The least direct gap lies at Γ. Here k is in the reciprocal axes of the conventional cell."]}, "run_times": {"relaxation_and_ground_state": ["The learned potential PET-MAD, first guess at the structure, which DFT may not use (11 atoms): 21 s on 4 vCPUs (AMD EPYC).", "r²SCAN single point, 2 runs (11 atoms): 15 s (256 k-points) and 20 s (72 k-points, spin-polarised) on 4 vCPUs (Intel Xeon).", "r²SCAN relaxation (11 atoms, 72 k-points, 7 steps): 20 s on 4 vCPUs (Intel Xeon).", "r²SCAN single point with band energies, 2 runs (11 atoms, 72 k-points): 11 s (bands at 16 k-points) and 21 s (bands at 56 k-points) on 4 vCPUs (Intel Xeon).", "Together these used 7.2 vCPU-minutes."]}}